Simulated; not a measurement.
{"formula": "CuRh2S4", "space_group": "Fd-3m", "property": "relaxed structure and ground state", "method": {"name": "r²SCAN", "program": "dft", "in_general": "The crystal is relaxed with density functional theory in a plane-wave PAW code, using r²SCAN, a meta-GGA functional, with spin. DFT starts from a learned potential's guess (PET-MAD or PET-OMat) where that lies near the starting structure, and from the starting structure too where the guess goes far. A few collinear magnetic orders are tried wherever a moment survives, and the relaxation keeps the starting symmetry unless such an order lowers it. All this is at 0 K, for perfectly ordered crystals, without zero-point energy, spin–orbit coupling, a Hubbard U or long-range dispersion forces."}, "values": {"volume_Å3_per_atom": 16.83, "density_g_per_cm3": 5.6, "formation_energy_eV_per_atom": -0.576, "cohesive_energy_eV_per_atom": 4.38, "band_gap_eV": 0.0, "magnetic_order": "none"}, "structure": {"origin_choice": 2, "cell": {"a": 9.804}, "sites": [["Cu", "8a", 0.125, 0.125, 0.125], ["Rh", "16d", 0.5, 0.5, 0.5], ["S", "32e", 0.2588, 0.2588, 0.2588]], "relaxed_in": "r²SCAN", "starting_structure": "a measured one from the Crystallography Open Database", "before_relaxation": {"space_group": "Fd-3m", "origin_choice": 2, "cell": {"a": 9.791}, "sites": [["Cu", "8a", 0.125, 0.125, 0.125], ["Rh", "16d", 0.5, 0.5, 0.5], ["S", "32e", 0.259, 0.259, 0.259]]}}, "measured": ["Measured at an unlisted temperature: a = 9.791 Å (Riedel et al., Journal of Solid State Chemistry, 1981; COD 9012150). The relaxed volume is 0.4% larger. In the measured cell, the relaxed fractional coordinates put every atom within 0.01 Å of its measured place."], "notes_on_the_results": {"notes": ["Relaxed CuRh₂S₄: space group Fd-3m, 14 atoms in the primitive cell, 16.83 Å³ per atom, 5.60 g/cm³", "Neighbours: Cu has 4 S at 2.27 Å [CuS₄ tetrahedron]. Rh has 6 S at 2.37 Å [RhS₆ octahedron, angles 86 to 94°]. S has 1 Cu at 2.27 Å and 3 Rh at 2.37 Å. The shortest Rh–Rh distance is 3.47 Å.", "Formation energy: −0.576 eV per atom, from fcc Cu (space group Fm-3m), fcc Rh (space group Fm-3m) and orthorhombic S₈ (space group Fddd).", "Magnetism: no moments. No lower state came from starting with parallel or opposed spins.", "Band gap (r²SCAN): none, so it is a metal. The density of states at the Fermi level, averaged over about 0.1 eV, is 0.75 per eV per atom."]}, "run_times": {"this_calculation": ["r²SCAN single point, 7 runs (14 atoms): from 4 s (5×5×5 k-mesh, light settings) to 17 s (5×5×5 k-mesh, spin-polarised, light settings) on 4 vCPUs, summing to 80 s.", "r²SCAN single point, 2 runs (spin-polarised, light settings): 7 s (14 atoms, 5×5×5 k-mesh) and 16 s (28 atoms, 108 k-points) on 16 vCPUs (Intel Xeon).", "r²SCAN single point (28 atoms, 108 k-points, spin-polarised, light settings): 3 s on one H100 GPU.", "r²SCAN relaxation (14 atoms, 6×6×6 k-mesh, 4 steps): 22 s on 4 vCPUs (Intel Xeon Platinum 8259CL).", "r²SCAN single point with band energies (14 atoms, 6×6×6 k-mesh, bands at 45 k-points): 16 s on 4 vCPUs (Intel Xeon 6975P-C).", "Together these used 14 vCPU-minutes and 3 s of an H100."]}}